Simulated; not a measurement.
{"formula": "Sr2SiS4", "space_group": "P2_1/m", "property": "surface energy and band edges", "of": {"face": "(1 0 -1)", "termination": "Sr, with S at 0.30 Å beneath it as cut"}, "method": {"name": "r²SCAN on a slab, with HSE06 for the band edges that are marked so", "program": "dft", "known_error": "In our tests on ten faces, ionisation energies were on average 0.4 eV off in HSE06 and 0.8 in r²SCAN, and up to 1.1 and 1.7 too low (MgO), and seven faces' affinities 0.3 and 0.4 eV off on average, and up to 0.9 and 1.2; the surface energy is untested."}, "notes": ["The cut breaks 10.2 Sr–S (3.03 to 3.13 Å) bonds per nm², for the two new faces together.", "The slab is bare and stoichiometric. A learned potential (PET-OMat) chose its cut and starting positions, from which r²SCAN relaxed it, with its middle held. A reconstruction may have been missed.", "The remaining notes are on the crystal's structure and ground state.", "The gap in r²SCAN is typically 20 to 30% too narrow, by our tests."], "caution": "The crystal's structure or ground state is in some doubt; see the notes after the results.", "values": {"surface_energy_J_per_m2": 0.32, "ionisation_energy_eV": 4.67, "electron_affinity_eV": 1.27, "ionisation_energy_hse06_eV": 5.06, "electron_affinity_hse06_eV": 1.09, "gap_at_face_eV": 3.4, "tensile_surface_stress_averaged_over_directions_N_per_m": 0.3, "outer_atoms_move_out_from_slab_middle_A": {"Sr": -0.24}}, "structure": {"cell": {"a": 6.602, "b": 6.659, "c": 8.261, "beta": 108.25}, "sites": [["Sr", "2e", 0.216, 0.25, 0.0482], ["Sr", "2e", 0.2751, 0.25, 0.5707], ["Si", "2e", 0.7788, 0.25, 0.2033], ["S", "2e", 0.5827, 0.25, 0.3644], ["S", "2e", 0.6134, 0.25, 0.9382], ["S", "4f", 0.0101, 0.5016, 0.737]], "relaxed_in": "r²SCAN", "starting_structure": "a calculated one from the Materials Project", "slab": {"atoms": 42, "thickness_A": 17.6, "surface_cell": {"a": 6.66, "b": 8.81, "gamma": 90.0}}}, "ground_state": {"method": "r²SCAN", "program": "dft", "energy_above_hull_meV_per_atom": 0, "magnetic_order": "none"}, "notes_on_the_results": {"notes": ["The remaining notes are on the crystal's structure and ground state.", "Learned potentials relaxed some other structures of this formula and put them higher, and DFT didn't calculate them, so one may still be lower."]}, "run_times": {"this_property": ["The learned potential PET-OMat, first guess at the structure, which DFT may not use (14 atoms): 13 s on 4 vCPUs (AMD EPYC).", "The learned potential PET-OMat, screening and relaxations of candidate slabs, 3 runs (at most 128 atoms): from 47 s (1 face) to 5.2 min (13 faces) on 16 vCPUs (Intel Xeon), summing to 7.3 min.", "r²SCAN relaxation in a fixed cell, 6 runs (cell with vacuum): from 12 s (28 atoms, 9 k-points, 5 steps) to 40 s (56 atoms, 6 k-points, 5 steps) on 16 vCPUs (AMD EPYC), summing to 2.5 min.", "r²SCAN single point, 7 runs (cell with vacuum): from 12 s (28 atoms, 12 k-points) to 61 s (56 atoms, 8 k-points) on 16 vCPUs (AMD EPYC), summing to 3.0 min.", "r²SCAN single point, 5 runs: from 13 s (14 atoms, 60 k-points) to 25 s (28 atoms, 4 k-points, cell with vacuum) on 4 vCPUs (AMD EPYC), summing to 85 s.", "r²SCAN single point with band energies, 3 runs (cell with vacuum): from 39 s (42 atoms, 12 k-points, bands at 16 k-points) to 69 s (56 atoms, 8 k-points, bands at 17 k-points) on 16 vCPUs (AMD EPYC), summing to 2.5 min.", "r²SCAN single point with band energies, 2 runs (14 atoms, bands at 1 k-point): 8 s (24 k-points) and 10 s (3×3×3 k-mesh) on 4 vCPUs (AMD EPYC).", "HSE06 single point with band energies (14 atoms, 3×3×3 k-mesh, bands at 2 k-points): 12 s on 16 vCPUs (AMD EPYC).", "HSE06 single point, 3 runs (4 k-points, cell with vacuum): from 5.1 min (28 atoms) to 14 min (42 atoms) on 16 vCPUs (AMD EPYC), summing to 25 min.", "Together these used 11 vCPU-hours.", "These runs were for 3 cuts of its faces together."]}}